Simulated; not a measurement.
{"formula": "Tl3TiF6", "space_group": "Immm", "property": "dielectric response", "method": {"name": "r²SCAN+U (U = 1.4 eV on Ti) finite displacements for the vibrations and the Born charges, by forces and Berry phases, and HSE06 perturbation theory for the electronic permittivity, at 0 K, in its magnetic order", "program": "dft", "known_error": "In our tests of this method on magnetic insulators in which HSE06 gave a value, most of them with a U, the electronic permittivity was typically 5% from the measured one (12 crystals, whose mean errors reached 10%), and the static one typically 7% (15, many measured at room temperature, whose mean errors reached 21%)."}, "notes": ["Perturbation theory here doesn't take r²SCAN with spin, so the electronic permittivity is HSE06's, on the same structure.", "The indices and the reflectance, at normal incidence, hold well below the gap and above the vibrations, and the polarisability is by Clausius and Mossotti's relation. A single permittivity is a mean over directions, and the single index and the reflectance follow from the mean electronic permittivity. The principal indices are listed lowest first, and the birefringence is their spread.", "Tensors have x along a and y in the plane of a and b, and a Born tensor is that of the atom at its site's listed position, with a row for each direction of the field. An element's sites are numbered in the structure's order.", "The listed frequencies are harmonic, at Γ and transverse, with each degenerate set given once, and a negative one is imaginary. Stability away from Γ wasn't calculated.", "The values leave out spin–orbit coupling.", "The remaining notes are on the crystal's structure and ground state.", "In our tests on five chlorides and bromides, the gap in r²SCAN with a U was up to 1.5 eV too narrow. We have tested no fluoride, whose gap may be several eV too narrow.", "With spin–orbit coupling a gap in r²SCAN+U is usually too narrow, so it needn't be nearer the real one than the gap without.", "r²SCAN+U can choose the wrong magnetic order, or give one to a crystal that really has none.", "A U can give moments to a compound with one d electron that really has none, as it does the metal SrVO₃, and VO₂, whose ions really pair.", "With a U, an order of the d orbitals can distort a crystal far more than it really does."], "caution": "Some of these results are doubtful; see the notes after them.", "structure": {"cell": {"a": 5.97, "b": 7.056, "c": 9.308}, "sites": [["Tl", "2a", 0, 0, 0], ["Tl", "4j", 0.5, 0, 0.2869], ["Ti", "2c", 0.5, 0.5, 0], ["F", "4i", 0, 0, 0.2856], ["F", "8n", 0.2518, 0.3158, 0]], "relaxed_in": "r²SCAN+U (U = 1.4 eV on Ti)", "starting_structure": "a calculated one from the Materials Project"}, "values": {"static_permittivity": null, "electronic_permittivity": 2.92, "ionic_permittivity": null, "refractive_index": 1.71, "principal_refractive_indices": [1.667, 1.724, 1.733], "birefringence": 0.066, "reflectance_below_the_gap": 0.068, "electronic_polarisability_Å3_per_formula_unit": 18.3, "static_permittivity_tensor": null, "electronic_permittivity_tensor": [[3.0, 0, 0], [0, 2.78, 0], [0, 0, 2.97]], "born_charges_e": [{"site": "Tl1", "mean": 1.79, "tensor": [[1.17, 0, 0], [0, 2.3, 0], [0, 0, 1.91]]}, {"site": "Tl2", "mean": 1.67, "tensor": [[1.95, 0, 0], [0, 1.35, 0], [0, 0, 1.71]]}, {"site": "Ti", "mean": 3.73, "tensor": [[4.52, 0, 0], [0, 3.14, 0], [0, 0, 3.54]]}, {"site": "F1", "mean": -1.48, "tensor": [[-1.42, 0, 0], [0, -0.74, 0], [0, 0, -2.28]]}, {"site": "F2", "mean": -1.48, "tensor": [[-1.69, -0.6, 0], [-0.48, -1.67, 0], [0, 0, -1.08]]}], "infrared_active_frequencies_cm-1": [6, 24, 51, 57, 75, 88, 118, 145, 225, 248, 266, 434, 451, 473], "permittivity_that_each_adds": null, "other_optical_frequencies_cm-1": [-120, -56, -24, 24, 39, 59, 112, 141, 178, 202, 238, 405, 516], "highest_polar_longitudinal_frequency_cm-1": 559}, "ground_state": {"method": "r²SCAN+U", "program": "dft", "energy_above_hull_meV_per_atom": 51, "magnetic_order": "ferromagnetic", "kind_of_order_is_decided_in_this_method": false}, "notes_on_the_results": {"notes": ["The static permittivity is too unsure to count as a result. A vibration at Γ is imaginary, at 120i cm⁻¹, so in r²SCAN+U the crystal would distort, unless zero-point motion or heat holds it. The ions' response holds only at a minimum. Moving the atoms along the vibration at 120i cm⁻¹ would lower the space group to C2/m. As calculated, the static permittivity would be 130 along a, 466 along b and 12.5 along c, with a mean of 203.", "The lowest optical vibration's kinetic energy is 100% F, and the highest one's 100% F.", "By site, the lowest vibration's kinetic energy is 100% F2.", "Where the gap without exact exchange is narrow or closed, as it is here, HSE06's electronic permittivity can be far off.", "The structure's symmetry forbids piezoelectricity.", "For comparison, the crystal was relaxed again and calculated wholly in PBEsol, with a U of 4 eV on Ti. Its volume there is 0.1% larger. Its gap on the k-mesh is then 2.00 eV. That gives a mean electronic permittivity of 3.17 and no firm static one, with the lowest vibration at 128i cm⁻¹. That relaxation, and any run in PBEsol with phonons or Berry phases, count in this record's times, but not in its values.", "The remaining notes are on the crystal's structure and ground state.", "The crystal's relaxation began in space group Fm-3m with 10 atoms in the primitive cell, and didn't keep that symmetry.", "Another structure of this formula, one from the Materials Project in space group Immm too but with its atoms arranged differently, lies 6 meV per atom below the crystal.", "The magnetic order is undecided, since the lowest states are too close to rank with confidence."]}, "run_times": {"this_property": ["r²SCAN+U finite-difference Γ-point phonons with their ground state (10 atoms, 128 k-points, spin-polarised): 2.2 min on 16 vCPUs (AMD EPYC).", "r²SCAN+U single point with Berry-phase polarisation, 16 runs (10 atoms, 7×7×7 k-mesh, spin-polarised): 12 to 47 s each on 16 vCPUs (AMD EPYC), summing to 6.5 min.", "HSE06 single point (10 atoms, 45 k-points, spin-polarised): 94 s on 16 vCPUs (AMD EPYC).", "HSE06 DFPT permittivity and Born charges with their ground state (10 atoms, 45 k-points, further k-points of its own for the field's response, spin-polarised): 4.3 min on 32 vCPUs (AMD EPYC).", "PBEsol+U single point, 4 runs (10 atoms, spin-polarised): from 5 s (32 k-points, light settings) to 8 s (48 k-points) on 4 vCPUs (AMD EPYC), summing to 27 s.", "PBEsol+U search for the lowest filling of the orbitals, 2 runs (10 atoms, 16 k-points, spin-polarised, light settings): 4 to 24 s each on 4 vCPUs (AMD EPYC).", "PBEsol+U relaxation (10 atoms, 48 k-points, spin-polarised, 7 steps): 15 s on 4 vCPUs (AMD EPYC).", "PBEsol+U relaxation (10 atoms, 192 k-points, spin-polarised, 2 steps): 9 s on 16 vCPUs (AMD EPYC).", "PBEsol+U single point with band energies, 2 runs (10 atoms, 192 k-points, spin-polarised): 11 s (bands at 68 k-points) and 13 s (bands at 73 k-points) on 16 vCPUs (AMD EPYC).", "PBEsol+U single point with band energies (10 atoms, 192 k-points, bands at 32 k-points, spin-polarised): 18 s on 4 vCPUs (AMD EPYC).", "PBEsol+U DFPT Γ-point phonons, permittivity and Born charges with their ground state (10 atoms, 75 k-points, 144-point k-mesh for the field's response in a reduced basis, 288-point k-mesh for the sum of the electric susceptibility, spin-polarised): 3.1 min on 16 vCPUs (AMD EPYC).", "Together these used 6.1 vCPU-hours."]}}